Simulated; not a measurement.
{"formula": "LaAu3Zn", "space_group": "Pnma", "property": "electric field gradients and quadrupole couplings", "method": {"name": "r²SCAN", "program": "dft", "known_error": "These runs use's own PAW data, which differ from the ground state's."}, "notes": ["The gradients are for atoms at rest. Vzz is the tensor's principal value of largest size. A coupling is the size of eQVzz/h, for the isotope's tabulated quadrupole moment Q (Stone, IAEA, INDC(NDS)-0833, 2021). A site's number counts its element's sites in the structure's order.", "Spin–orbit coupling is left out, which can move the gradients at and beside Au. In our tests it moved some heavy elements' by next to nothing, and Bi's in Bi₂Se₃ by over half."], "caution": "Some of these results are doubtful; see the notes after them.", "structure": {"cell": {"a": 9.04, "b": 5.022, "c": 9.221}, "sites": [["La", "4c", 0.2366, 0.25, 0.0038], ["Au", "4c", 0.081, 0.25, 0.3817], ["Au", "4c", 0.3823, 0.25, 0.664], ["Au", "4c", 0.398, 0.25, 0.3491], ["Zn", "4c", 0.0938, 0.25, 0.6612]], "relaxed_in": "r²SCAN", "starting_structure": "a calculated one from the Alexandria database"}, "values": {"sites": {"La": {"Vzz_1e21_V_per_m2": -9.81, "asymmetry": 0.24, "isotope": "139La", "quadrupole_coupling_size_MHz": 48.8, "highest_NQR_line_MHz": 10.4}, "Au1": {"Vzz_1e21_V_per_m2": -13.7, "asymmetry": 0.45, "Vzz_axis": "towards a neighbouring Au", "isotope": "197Au", "quadrupole_coupling_size_MHz": 181, "highest_NQR_line_MHz": 93.3}, "Au2": {"Vzz_1e21_V_per_m2": 14.3, "asymmetry": 0.68, "Vzz_axis": "along b", "isotope": "197Au", "quadrupole_coupling_size_MHz": 189, "highest_NQR_line_MHz": 102}, "Au3": {"Vzz_1e21_V_per_m2": -16.7, "asymmetry": 0.09, "Vzz_axis": "towards a neighbouring Au", "isotope": "197Au", "quadrupole_coupling_size_MHz": 221, "highest_NQR_line_MHz": 111}, "Zn": {"Vzz_1e21_V_per_m2": 5.03, "asymmetry": 0.78, "isotope": "67Zn", "quadrupole_coupling_size_MHz": 14.8, "highest_NQR_line_MHz": 4.07}}}, "ground_state": {"method": "r²SCAN", "program": "dft", "energy_above_hull_meV_per_atom": 55, "magnetic_order": "none"}, "notes_on_the_results": {"notes": ["By Löwdin's projections in the DFT code, Au1's d orbitals hold 9.71 electrons, and dxy + dx²−y² − (dxz + dyz)/2 − dz² is +0.02, with z along the axis of Vzz; Au2's d orbitals hold 9.69 electrons, and dxy + dx²−y² − (dxz + dyz)/2 − dz² is 0.00, with z along the axis of Vzz; Au3's d orbitals hold 9.70 electrons, and dxy + dx²−y² − (dxz + dyz)/2 − dz² is +0.02, with z along the axis of Vzz. These counts move charge from anions to cations, so they compare only between sites with like neighbours, and to about 0.03 electron. A positive imbalance makes Vzz more positive, but uneven p orbitals, which aren't counted, often outweigh it.", "The gradient at Au1, Au2 and Au3 is less sure than the known error says. Those of linear gold(I) were 11 to 38% too small, and those of square-planar gold(III) up to 1.9 mm/s off, most of all where the measured one is near zero.", "At La and Zn, a coarser mesh of k-points may change the gradient by up to a quarter, or by 0.04 × 10²¹ V/m² where it is small."]}, "run_times": {"this_property": ["r²SCAN single point with electric field gradients (20 atoms, 450 k-points): 43 s on 16 vCPUs (Intel Xeon).", "r²SCAN single point with electric field gradients on a coarser k-mesh as a check (20 atoms, 224 k-points): 72 s on 4 vCPUs (Intel Xeon).", "r²SCAN single point (20 atoms, 224 k-points): 86 s on 16 vCPUs (Intel Xeon).", "Together these used 39 vCPU-minutes."]}}